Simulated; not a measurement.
{"film": "amorphous InGaZnO₄ of low density (4.75 g/cm³)", "defect": "one added H", "method": "Plane-wave PAW DFT in VASP 6.6.1, with the potentials In_d, Ga_d_GW, Zn, O and H, at 450 eV, in a periodic amorphous cell of about 72 metal atoms, made self-consistent at the one k-point (¼, ¼, ¼). Each run begins with a rough one in PBEsol, which in a charged cell gives a BRMIX warning, as it starts from neutral atoms. Every run is a single point at a structure that r²SCAN relaxed in our DFT code, in a cell that a learned potential had quenched. A defect's structure is a minimum from a search about one site. It needn't be the lowest there, nor its charge the stable one. The cell has one defect for about 100 O, and a uniform background cancels any charge. Its O are matched to the perfect film's by the least movement, which also names any vacant site, and a distance from the defect is from the nearest of that site and its H. r²SCAN and LAK are meta-GGAs, and HSE06 is a screened hybrid. A shift is a core electron's binding energy, as XPS sees it, less its element's mean in the perfect cell. An initial-state shift has no hole, and is that of the depth of r²SCAN's 1s level, for the metals too. A shift with the hole comes from the cost in total energy of taking an electron from one atom's O 1s, In 3d, Ga 2p or Zn 2p shell and out of the cell, while the valence electrons relax, without spin, and the atoms and the other core electrons are held. That cost less the 1s level's depth is set against its mean over eight O, or two atoms of that metal, drawn at random from the perfect cell, and the difference is added to the initial-state shift. A defect's cell is aligned with the perfect one on the levels of the half of the atoms that lie furthest from the defect. The atoms described are any hydroxyl's O, the nearest metal to any H on metal and, where electrons are trapped, the nearby metal or pair of metals whose spheres gain most s electrons in r²SCAN. Beside an H, those must also match the metals that hold the electrons in our DFT code. If that leaves no O or no metal, the most changed one is added, which is that within 4 Å whose 1s level the defect moves most, up or down. In, Ga and Zn count as bonded to O within 2.65, 2.35 and 2.5 Å, and to H within 2.45, 2.2 and 2.25, and H to O within 1.3.", "film's_making": "The film is modelled by 8 cubic, periodic and stoichiometric cells of 168 atoms, with no surface and no hydrogen of their own. A learned potential cooled each from a melt, at 10 K/ps from 1,900 to 700 K, in a swollen box that it then released, which left it less dense, with wider voids. r²SCAN relaxed the cells to zero pressure, though a cube keeps a shear stress of about 1 GPa, and aged them: it put a vacancy (neutral, and +2) or a proton at each O, or a hydride beside each metal atom, relaxed, undid that and relaxed again, and kept any form that was over 0.04 eV lower with no O–O or metal–metal bond. A wider search can still find lower ones. A sputtered or ALD film isn't made so, and its structure may differ.", "known_errors": "An initial-state shift can have the wrong sign beside a defect: in our first 450 or so defects, r²SCAN's hole added 0.4 to 1.0 eV at a hydroxyl, and took 0.3 to 1.0 eV from a metal with trapped electrons, 0.2 ± 0.1 from a hydride's metal and 0.1 ± 0.2 from an O beside a vacancy. Beside a charged defect that was alone, with no free carriers, the shifts would be roughly 0.2 eV higher for each positive charge and lower for each negative one, which can be 100% of them, and that isn't added. The few drawn atoms leave the zero of the shifts with a hole unsure by about 0.04 eV, or 8% of a shift of 0.5 eV. In five defects' cells, a cutoff of 600 eV or four k-points moved r²SCAN's shifts by at most 0.01 eV, or 2% of their mean size. Between gases, such shifts were within about 5% of those of PySCF with all electrons, though each metal had only two or three gases. No larger cell was tried, and no second code has repeated a film.", "lab_check": "Against hydroxyls' measured O 1s shifts in eight crystalline hydroxides and oxyhydroxides, r²SCAN's were 14% (0.16 eV) off on average, mostly too small, which passes our bar of 25%. LAK's and HSE06's were 12% off. In amorphous InGaZnO₄, ZnGa₂O₄ and ZnAl₂O₄, seven separations of O 1s from a metal's line, less the same in that metal's own oxide, were 92% (0.23 eV) off in r²SCAN, which misses that bar, though the sources themselves scatter by 0.1 to 0.3 eV. The shifts of metal–metal bonds in GaSe and InSe had the right sign and were 33% too small, but are too few for a test. No shift at a vacancy or a hydride was checked.", "series": "XPS shifts: added H atoms in amorphous InGaZnO₄ of low density (4.75 g/cm³)", "cell": {"name": "cell 1, site 149", "atoms_with_no_defect": "In24 Ga24 Zn24 O96", "side_Å": 13.92, "film's_density_g/cm³": 4.75}, "charge": "−1", "hydrogen_is": "H on metal", "atoms_within_4_Å_of_the_defect_or_described_below,_by_their_numbers_in_this_cell,_xyz_in_Å": "H 168: 0.00 0.00 0.00; In 23: -0.53 -1.63 -0.18; O 149: -0.21 -1.37 -2.46; O 85: -1.78 -1.61 1.69; O 130: 0.48 -0.73 2.86; O 74: -2.99 -0.01 -1.05; Zn 48: -3.12 -0.09 0.85; O 86: 0.44 -3.21 0.71; Ga 43: -1.20 -0.15 3.16; O 115: -2.34 1.01 2.31; O 133: -1.85 -2.91 -1.35; Ga 39: 0.32 -0.15 -3.69; O 142: -0.36 3.69 -0.62; Zn 64: 0.37 -2.77 2.57; In 6: -2.42 -1.04 -2.80", "about_this_form": ["This form came from a search for H on metal, which usually isn't the lowest at this charge: in r²SCAN a hydroxyl beside a metal–metal bond is often lower."], "atoms": [{"line": "O 1s of atom 133", "is": "the most changed O within 4 Å", "neighbours_(and_how_many_O_each_metal_has)": "In at 2.07 Å (5 O), In at 2.18 Å (4 O), In at 2.25 Å (5 O), In at 2.44 Å (6 O)", "from_the_defect_Å": 3.7, "in_the_perfect_film": "In at 2.08 Å (4 O), In at 2.10 Å (5 O), In at 2.23 Å (5 O), In at 2.56 Å (6 O)", "moved_from_there_Å": 0.35, "initial-state_shift_in_r²SCAN_eV": -0.21, "of_which_the_change_from_the_perfect_film_eV": -0.4, "shift_with_the_hole_eV": {"r²SCAN": -0.52, "LAK": -0.54, "HSE06": -0.54}}, {"line": "In 3d of atom 23", "is": "the nearest metal to an H on metal", "neighbours": "O at 2.06, 2.18, 2.25 and 2.32 Å; H at 1.72 Å; nearest metal Zn at 3.11 Å", "from_the_defect_Å": 1.72, "in_the_perfect_film": "O at 2.00, 2.05, 2.08 and 2.08 Å; nearest metal Zn at 3.13 Å", "moved_from_there_Å": 0.43, "initial-state_shift_in_r²SCAN_eV": -0.36, "of_which_the_change_from_the_perfect_film_eV": -0.46, "shift_with_the_hole_eV": {"r²SCAN": -0.45, "LAK": -0.46, "HSE06": -0.53}}], "other_atoms_within_4_Å": {"columns": "the atom (and its neighbours), its distance from the defect in Å, its initial-state shift in r²SCAN, and the change in that from the perfect film, in eV", "rows": ["O 149 (In3Ga, was In2Ga) 2.83 -0.19 -0.31", "O 85 (InGa2Zn, was InGaZn) 2.94 -0.37 -0.28", "O 130 (InGaZn) 2.99 -0.57 -0.30", "O 74 (In2Zn) 3.17 -0.38 0.09", "Zn 48 (4 O) 3.24 -0.10 0.08", "O 86 (InZn2) 3.32 -0.66 -0.39", "Ga 43 (5 O, was 4 O) 3.38 -0.27 -0.16", "O 115 (Ga2Zn) 3.44 -0.03 -0.21", "Ga 39 (4 O) 3.71 -0.35 -0.20", "O 142 (Ga2Zn) 3.76 0.11 0.02", "Zn 64 (4 O) 3.80 -0.69 -0.17", "In 6 (6 O) 3.85 -0.12 0.01"]}, "initial-state_shifts_in_r²SCAN_of_the_cell's_96_O": {"mean_change_from_the_perfect_film_of_the_8_within_4_Å_eV": -0.22, "greatest_eV": {"here": 1.24, "at_the_same_sites_in_the_perfect_film": 1.22}, "number_over_+0.8_eV": {"here": 4, "at_the_same_sites_in_the_perfect_film": 2}}, "rough_addition_to_the_shifts_beside_the_defect_if_it_were_alone,_with_no_background_or_free_carriers,_as_a_point_charge_in_the_film's_calculated_static_permittivity_eV": -0.3, "mean_seconds_for_one_hole_on_16_vCPUs,_with_the_last_two_starting_from_r²SCAN's_orbitals": {"the start in PBEsol": 238, "r²SCAN": 390, "LAK": 423, "HSE06": 2214}, "run_times": ["r²SCAN ground state, with core levels and field gradients, in VASP, 2 runs (168 to 169 atoms): 685 to 1,101 s each on 16 vCPUs (AMD EPYC).", "single points with a core hole in r²SCAN, then LAK, then HSE06, in VASP, 2 runs (169 atoms): 2,489 to 4,044 s each on 16 vCPUs (AMD EPYC, Intel Xeon).", "LAK ground state, with core levels and field gradients, in VASP (169 atoms): 1,042 s on 16 vCPUs (AMD EPYC).", "HSE06 ground state, with core levels and field gradients, in VASP (169 atoms): 3,384 s on 16 vCPUs (Intel Xeon)."]}